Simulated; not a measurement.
{"formula": "TbScO3", "space_group": "Pnma", "property": "relaxed structure and ground state", "method": {"name": "PBEsol", "program": "our DFT code", "in_general": "The crystal is relaxed with density functional theory in our DFT code, a plane-wave PAW code, using PBEsol, a GGA functional, with spin. DFT starts from a learned potential's guess (PET-MAD or PET-OMat) where that lies near the starting structure, and from the starting structure too where the guess goes far. A few collinear magnetic orders are tried wherever a moment survives, and the relaxation keeps the starting symmetry unless such an order lowers it. All this is at 0 K, for perfectly ordered crystals, without zero-point energy, spin–orbit coupling, a Hubbard U or long-range dispersion forces.", "caveats": ["Holding 4f in the core can leave false steps in formation energy against La and Lu, which keep it in the valence. We haven't measured them in PBEsol. A frozen 4f shell overstates the lanthanides' contraction. In our r²SCAN tests against measured cells, insulators' volumes were typically 2% too large with Pr or Nd and 1 to 2% too small with Dy to Tm, against 0.5% too large with Y, La or Lu.", "Tb's filled 4f level can really lie above the anions' bands, and narrow the gap greatly. Tb₂O₃'s measured optical gap is 3.8 eV (quoted by Gillen et al., arXiv:1208.0503), while in our test HSE06 gave 5.1 with that shell frozen.", "Our PAW files hold the 4f electrons of Tb in the core, as those of a trivalent ion, so its 4f moments and levels are left out unless a method treats that shell by name."]}, "notes": ["Tb is calculated as trivalent, with its 4f electrons held in the core, so their moment and levels are left out. Its PAW file is pslibrary's, regenerated by Quantum ESPRESSO 7.5's atomic code with an added f projector that was set by agreement with VASP."], "values": {"volume_Å3_per_atom": 12.13, "density_g_per_cm3": 6.89, "formation_energy_eV_per_atom": -3.632, "band_gap_eV": 4.52, "least_direct_gap_eV": 4.52, "magnetic_order_without_4f_moments": "none"}, "structure": {"cell": {"a": 5.7, "b": 7.874, "c": 5.407}, "sites": [["Tb", "4c", 0.0635, 0.25, 0.4795], ["Sc", "4a", 0, 0, 0], ["O", "4c", 0.4463, 0.25, 0.6274], ["O", "8d", 0.195, 0.5668, 0.6924]], "relaxed_in": "PBEsol", "starting_structure": "a measured one from the Crystallography Open Database", "before_relaxation": {"space_group": "Pnma", "cell": {"a": 5.729, "b": 7.917, "c": 5.465}, "sites": [["Tb", "4c", 0.0595, 0.25, 0.4836], ["Sc", "4a", 0, 0, 0], ["O", "4c", 0.4449, 0.25, 0.6202], ["O", "8d", 0.2007, 0.5564, 0.6918]]}}, "measured": ["Measured at an unlisted temperature: a = 5.729 Å, b = 7.917 Å and c = 5.465 Å (Liferovich and Mitchell, Journal of Solid State Chemistry 177, 2188, 2004; COD 1534045). The relaxed volume is 2.1% smaller. In the measured cell, the relaxed fractional coordinates put every atom within 0.09 Å of its measured place."], "notes_on_the_results": {"notes": ["Relaxed TbScO₃: space group Pnma, 20 atoms in the primitive cell, 12.13 Å³ per atom, 6.89 g/cm³", "Neighbours: Tb has 8 O (6 at 2.23 to 2.53 and 2 at 2.85 Å) [1 more O at 3.35 Å]. Sc has 6 O (2 at 2.07, 2 at 2.09 and 2 at 2.11 Å) [ScO₆ octahedron, angles 87 to 93°]. O1 has 2 Sc at 2.11 Å and 2 Tb at 2.23 and 2.32 Å. O2 has 2 Sc at 2.07 and 2.09 Å and 3 Tb (1 at 2.26, 1 at 2.53 and 1 at 2.85 Å). The shortest Tb–Sc distance is 3.17 Å, Tb–Tb 3.78 Å and Sc–Sc 3.93 Å.", "Formation energy: −3.632 eV per atom, from hcp Tb (space group P6_3/mmc), hcp Sc (space group P6_3/mmc) and O₂ molecules.", "Holding 4f in the core can leave false steps in formation energy against La and Lu, which keep it in the valence. We haven't measured them in PBEsol. A frozen 4f shell overstates the lanthanides' contraction. In our r²SCAN tests against measured cells, insulators' volumes were typically 2% too large with Pr or Nd and 1 to 2% too small with Dy to Tm, against 0.5% too large with Y, La or Lu. Tb's filled 4f level can really lie above the anions' bands, and narrow the gap greatly. Tb₂O₃'s measured optical gap is 3.8 eV (quoted by Gillen et al., arXiv:1208.0503), while in our test HSE06 gave 5.1 with that shell frozen.", "Magnetism: no moments survive from a start with parallel spins. Tb's 4f moment is left out, since its 4f electrons are held in the core.", "Band gap (PBEsol): 4.52 eV, direct, at Γ."]}, "run_times": {"this_calculation": ["Our DFT code, PBEsol single point, 2 runs (20 atoms): 11 s (36 k-points, spin-polarised) and 11 s (180 k-points) on 4 vCPUs (AMD EPYC).", "Our DFT code, PBEsol relaxation (20 atoms, 36 k-points, 7 steps): 26 s on 4 vCPUs (AMD EPYC).", "Our DFT code, PBEsol single point with band energies, 2 runs (20 atoms, 36 k-points): 4 s (bands at 4 k-points) and 15 s (bands at 70 k-points) on 4 vCPUs (AMD EPYC).", "Together these used 4.5 vCPU-minutes."]}}